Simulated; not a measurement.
{"formula": "La2Ir4Ga3Al", "space_group": "P-4m2", "property": "relaxed structure and formation energy", "method": {"name": "r²SCAN", "program": "our DFT code", "known_error": "On alloys and other crystals with few anions or none in our tests, it missed measured formation enthalpies by 0.05 eV per atom and volumes by 1.5% on average. Its competing phases and elements may have used any of our builds. Put on one zero, their energies agreed within 0.13 meV per atom in nine of ten, but about one magnetic run in fifty ended in another state."}, "notes": ["A learned potential took the relaxation's first steps, and DFT finished it. No distortion of lower symmetry was looked for, except any that an order of spins or orbitals brings, so the crystal may be unstable against one.", "The values with spin–orbit coupling rest on a further run, with no atom moved. All the others leave it out. In our tests on six compounds, our DFT code and VASP differed by 0.01 eV per atom on average in the coupling's effect on the formation energy.", "The hull is built from a list of measured and predicted phases of these elements, in the same method. Most of those were relaxed by a learned potential and then loosely by DFT, which in a few left the potential's cell as it was.", "In our tests the cohesive energies of 22 transition metals missed by 0.4 eV per atom on average, and a compound carries its elements' errors in proportion.", "The states at the Fermi level are averaged over about 0.1 eV.", "A label such as Ir1 counts that element's sites, in the structure's order.", "The formation energy is relative to double hcp La, fcc Ir, α-Ga and fcc Al.", "Our list of phases has no other structure of this formula, so none was compared."], "values": {"formation_energy_eV_per_atom": -0.858, "energy_above_hull_meV_per_atom": 17, "cohesive_energy_eV_per_atom": 5.7, "band_gap_eV": 0.0, "states_at_fermi_level_per_eV_per_atom": 0.4, "unenhanced_sommerfeld_coefficient_mJ_per_K2_per_mol_of_atoms": 0.94, "density_g_per_cm3": 11.27, "volume_Å3_per_atom": 18.9, "magnetic_order": "none", "formation_energy_with_spin_orbit_eV_per_atom": -0.842, "band_gap_with_spin_orbit_eV": 0.0, "states_at_fermi_level_with_spin_orbit_per_eV_per_atom": 0.43, "dimensions_of_bonding": 3, "is_polar": false, "nearest_neighbours_Å": {"Ir–Ga": 2.49, "Ir–Al": 2.53, "La–Ga": 3.25}, "neighbours": {"La": "6 Ga (4 at 3.25 and 2 at 3.44 Å), 8 Ir (4 at 3.26 and 4 at 3.32 Å) and 2 Al at 3.44 Å", "Ir1 and Ir2": "4 Ga at 2.49 Å, 4 Ir at 3.03 Å and 4 La at 3.26 Å [distorted cuboctahedron]", "Ir3": "3 Ga at 2.53 Å, 2 Al at 2.53 Å and 4 La at 3.32 Å", "Ga1": "4 Ir at 2.53 Å, 4 Al at 3.03 Å and 4 La at 3.44 Å", "Ga2": "5 Ir (4 at 2.49 and 1 at 2.53 Å) and 4 La at 3.25 Å", "Al": "4 Ir at 2.53 Å, 4 Ga at 3.03 Å and 4 La at 3.44 Å"}, "shortest_distances_of_other_pairs_Å": {"Ga–Ga": 3.96}, "lowest_mixture_of_other_formulas": [{"formula": "LaIr2Ga2", "space_group": "P4/nmm", "share_of_atoms": 0.5, "formation_energy_eV_per_atom": -0.823, "structure_is_from": "OQMD"}, {"formula": "LaIrGa", "space_group": "Pnma", "share_of_atoms": 0.3, "formation_energy_eV_per_atom": -0.853, "structure_is_by_analogy": true}, {"formula": "IrAl", "space_group": "Pm-3m", "share_of_atoms": 0.2, "formation_energy_eV_per_atom": -1.037, "structure_is_from": "the Materials Project"}], "energy_above_that_mixture_meV_per_atom": 17}, "structure": {"cell": {"a": 4.286, "c": 10.291}, "sites": [["La", "2g", 0, 0.5, 0.2384], ["Ir", "1a", 0, 0, 0], ["Ir", "1b", 0.5, 0.5, 0], ["Ir", "2g", 0, 0.5, 0.6305], ["Ga", "1c", 0.5, 0.5, 0.5], ["Ga", "2g", 0, 0.5, 0.8764], ["Al", "1d", 0, 0, 0.5]], "relaxed_in": "r²SCAN", "before_relaxation": {"source": "a calculated one from the Alexandria database", "space_group": "P-4m2", "cell": {"a": 4.307, "c": 10.381}, "sites": [["La", "2g", 0, 0.5, 0.2384], ["Ir", "1a", 0, 0, 0], ["Ir", "1b", 0.5, 0.5, 0], ["Ir", "2g", 0, 0.5, 0.631], ["Ga", "1c", 0.5, 0.5, 0.5], ["Ga", "2g", 0, 0.5, 0.8751], ["Al", "1d", 0, 0, 0.5]]}}, "notes_on_the_results": {"notes": ["No lower state came from starting with parallel or opposed spins."]}, "run_times": {"relaxation_and_ground_state": ["The learned potential PET-MAD, first guess at the structure, which DFT may not use (10 atoms): 10 s on 4 vCPUs (AMD EPYC).", "Our DFT code, r²SCAN single point, 8 runs (10 atoms): from 11 s (192 k-points, light settings) to 30 s (192 k-points, spin-polarised, light settings) on 4 vCPUs (AMD EPYC), summing to 2.5 min.", "Our DFT code, r²SCAN single point, 4 runs (20 atoms, spin-polarised, light settings): from 20 s to 29 s (both of those: 96 k-points) on 16 vCPUs (AMD EPYC), summing to 89 s.", "Our DFT code, r²SCAN relaxation (10 atoms, 196 k-points, 5 steps): 26 s on 4 vCPUs (AMD EPYC).", "Our DFT code, r²SCAN single point with band energies (10 atoms, 256 k-points, bands at 126 k-points): 14 s on 16 vCPUs (AMD EPYC).", "Our DFT code, r²SCAN single point with density of states (10 atoms, 147 k-points, 1,176-point k-mesh for the density of states): 31 s on 4 vCPUs (AMD EPYC).", "Our DFT code, r²SCAN+SOC single point with density of states (10 atoms, 147 k-points, 1,176-point k-mesh for the density of states): 26 s on 16 vCPUs (AMD EPYC).", "Together these used 49 vCPU-minutes."]}}